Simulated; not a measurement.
{"material": "amorphous Si₉₀Zr₁₀ oxynitride with 20% N", "nominal_atomic_percent": {"N": 12.9, "O": 51.61, "Si": 31.94, "Zr": 3.55}, "how_its_cells_were_made": "The learned potential PET-MAD-S 1.6 cooled 6 melts of about 100 atoms (starting temperature 3800 to 4300 K) at 84 to 95 K/ps, with its pressure corrected to DFT's, to 45% of their starting temperature, and then to 300 K in a few ps. VASP, in r²SCAN+rVV10 without spin, then relaxed each glass's atoms and volume at 0 K. Springs kept the hot anions from pairing. So fast a quench leaves more disorder than a real glass has, and the composition may really crystallise or unmix.", "cell": "Number 6 of 6. One cell's values scatter about the glass's.", "atoms_in_the_cell": {"N": 14, "O": 53, "Si": 33, "Zr": 4}, "structure": {"method": "A learned potential's quench, last relaxed in r²SCAN+rVV10 by our DFT code.", "cubic_cell_side_angstrom": 11.354, "positions_angstrom": {"N": [[8.75, 7.65, 1.11], [4.07, 8.17, 0.41], [6.77, 2.07, 4.89], [11.22, 1.93, 6.91], [9.56, 2.92, 9.0], [8.77, 9.0, 3.14], [8.21, 3.03, 3.08], [3.51, 2.06, 8.56], [7.97, 4.56, 5.56], [1.12, 3.57, 8.74], [3.51, 4.71, 7.71], [2.0, 9.68, 6.04], [0.21, 3.81, 4.85], [8.52, 4.92, 0.78]], "O": [[3.92, 10.02, 7.93], [1.32, 5.4, 2.77], [10.65, 3.81, 2.23], [1.08, 5.57, 6.8], [5.59, 4.06, 4.07], [4.07, 3.02, 1.58], [10.24, 4.41, 7.22], [6.47, 6.7, 0.16], [8.59, 6.87, 10.0], [10.2, 6.23, 5.45], [9.02, 0.57, 7.62], [0.05, 11.17, 0.24], [4.74, 6.82, 9.58], [6.66, 5.23, 8.03], [6.7, 9.53, 1.1], [4.66, 10.78, 2.76], [8.48, 6.25, 3.55], [3.95, 1.87, 3.83], [1.15, 9.94, 3.82], [8.72, 8.6, 8.02], [2.33, 2.88, 6.16], [1.18, 0.98, 4.84], [6.21, 8.95, 7.16], [1.87, 6.21, 9.21], [4.25, 5.38, 0.41], [2.72, 3.53, 10.8], [10.83, 7.17, 2.81], [2.39, 0.95, 1.56], [4.92, 10.74, 5.56], [3.73, 8.8, 4.11], [9.09, 0.53, 10.22], [8.21, 9.87, 5.73], [1.55, 7.37, 4.45], [5.99, 0.17, 7.93], [7.26, 2.2, 8.73], [5.0, 0.18, 10.85], [7.81, 7.26, 5.96], [9.38, 1.38, 5.04], [1.22, 7.95, 10.95], [9.91, 9.37, 10.19], [7.8, 0.02, 3.47], [9.07, 10.52, 1.0], [2.47, 10.13, 0.41], [1.72, 2.9, 2.92], [5.32, 3.13, 10.59], [10.89, 7.35, 8.93], [10.83, 10.76, 5.98], [6.32, 9.22, 4.06], [1.89, 7.94, 2.0], [1.75, 1.14, 10.34], [4.83, 2.77, 6.29], [1.72, 8.8, 8.57], [3.57, 7.63, 6.99]], "Si": [[8.75, 1.47, 8.97], [1.63, 0.21, 0.31], [3.06, 2.15, 2.46], [8.07, 6.41, 0.16], [0.61, 4.01, 3.18], [3.55, 3.07, 7.2], [2.25, 2.53, 9.62], [7.8, 9.88, 4.15], [1.06, 7.59, 9.39], [0.92, 2.38, 5.63], [4.88, 9.95, 4.13], [7.18, 3.7, 4.34], [2.79, 9.0, 7.39], [11.15, 5.05, 5.99], [9.49, 8.05, 9.33], [10.05, 0.77, 6.4], [9.07, 4.0, 1.95], [2.41, 8.46, 0.56], [9.93, 10.75, 11.04], [10.94, 3.13, 8.11], [7.76, 8.69, 6.75], [5.29, 10.35, 7.13], [8.23, 9.24, 1.49], [1.05, 6.97, 2.96], [5.13, 2.56, 4.7], [8.59, 6.08, 5.17], [4.89, 6.77, 11.21], [0.92, 10.76, 5.23], [8.1, 1.5, 4.04], [2.18, 8.85, 4.55], [4.17, 3.79, 0.14], [9.26, 7.44, 2.71], [1.88, 5.03, 8.13]], "Zr": [[4.87, 10.14, 0.86], [5.34, 1.45, 9.4], [4.84, 6.26, 7.79], [7.99, 3.93, 7.67]]}}, "density": {"method": "The volume that VASP's r²SCAN+rVV10 gave after the learned potential's quench.", "known_error": "It was 4% from the measured density (root mean square) in 45 oxide glasses and dense films.", "g_per_cm3": 2.65}, "thermal_conductivity": {"method": "Calculated by the harmonic theory of Allen and Feldman, in r²SCAN+rVV10 without spin, by our plane-wave PAW DFT code. That relaxed the cell's atoms again at its volume, to 0.003 eV/Å, and found its force constants by perturbation theory, at 500 eV and Γ. They were interpolated to 4×4×4 wavevectors, with the long-ranged forces of the Born charges. A mode's diffusivity sums its couplings to the others by the heat flux, and we gave that sum's delta function a Gaussian's standard deviation of 1.4 meV, which is four spacings of the lower half of the modes. The modes have Bose–Einstein statistics, and the structure is frozen at every temperature. Anharmonicity, the long free paths of sound waves, any electrons' heat and a film's interfaces are left out.", "known_error": "It usually reads low, and it failed its check on films. For about 55 bulk oxide glasses at room temperature, it gave a median 0.8 of the measured value, and 0.65 to 1.1 for eight in ten. About a quarter of those were measured as diffusivities, which we multiplied by our own heat capacities. For 19 oxide and nitride films the median was 0.8 too, but that range was 0.5 to 1.6, and it predicted the changes between one laboratory's films no better than assuming none. In–Zn and In–Ga–Zn oxides read 0.45 to 0.75, and no oxide of Hf or Zr could be checked. Other temperatures are nearly unchecked, and the cold values can be much lower still, as Si₃N₄'s was at 100 K.", "at_300_k_w_per_m_k": 0.954, "along_x_y_and_z_at_300_k_w_per_m_k": [1.08, 0.922, 0.864], "by_temperature_w_per_m_k": {"100 K": 0.47, "150 K": 0.659, "200 K": 0.789, "250 K": 0.883, "300 K": 0.954, "400 K": 1.05, "500 K": 1.11, "600 K": 1.15}}, "dielectric_response": {"method": "Perturbation theory in r²SCAN+rVV10 by our DFT code, on a shifted 2×2×2 mesh, with the ions' part from the harmonic modes at Γ. One soft mode can dominate that part in a cell.", "known_error": "These weren't themselves checked against measurements. In 356 oxide cells both constants were a median 2% above those of a method in VASP, whose static constant erred by about 25% against measured oxides. That one was 1.6 to 1.8 times too high for five of nine films with much La or Zr, and only 0.4 to 0.6 of the four highest measured constants, those of Nb₂O₅, SrTa₂O₆, LaLuO₃ and a bismuth borate.", "electronic_dielectric_constant": 2.69, "static_dielectric_constant": 5.44, "mean_born_charges_e": {"N": -2.09, "O": -1.81, "Si": 3.25, "Zr": 4.41}}, "run_times": ["r²SCAN+rVV10 relaxation, perturbation theory with a field and Allen–Feldman sums in our DFT code (104 atoms): 486 s on 16 vCPUs (AMD EPYC)."]}